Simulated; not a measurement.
{"formula": "C13H15NO5S", "space_group": "P-1", "property": "relaxed structure and formation energy", "method": {"name": "r²SCAN+rVV10", "program": "dft", "known_error": "On molecular and organic crystals with hydrogen in our tests, none with a Hubbard U, it put 14 formation energies 0.1 eV per atom below their measured enthalpies, and made volumes 5% too small, on average. Its competing phases and elements may have used any of our builds. Put on one zero, their energies agreed within 0.13 meV per atom in nine of ten, but about one magnetic run in fifty ended in another state."}, "notes": ["The hull is built from a list of measured and predicted phases of these elements, in the same method. Most of those were relaxed by a learned potential and then loosely by DFT, which in a few left the potential's cell as it was.", "The formation energy leaves out zero-point energy, which matters with so much hydrogen.", "The cohesive energy is relative to free atoms, and not to free molecules.", "An organic compound can lie far above the hull and still keep, since its bonds change only over high barriers.", "The groups are judged by their atoms' distances, and leave out bonds to metals.", "A label such as C1 counts that element's sites, in the structure's order.", "The formation energy is relative to graphite, H₂ molecules, O₂ molecules, N₂ molecules and orthorhombic S₈.", "Our list of phases has no other structure of this formula, so none was compared.", "In a crystal of molecules, the gap in r²SCAN+rVV10 was typically 35 to 45% narrower than by G₀W₀ in our tests."], "values": {"formation_energy_eV_per_atom": -0.27, "energy_above_hull_meV_per_atom": 257, "cohesive_energy_eV_per_atom": 4.77, "band_gap_eV": 2.75, "gap_is_direct": true, "least_direct_gap_eV": 2.75, "density_g_per_cm3": 1.53, "volume_Å3_per_atom": 9.21, "magnetic_order": "none", "covalent_groups_of_non_metals_per_formula_unit": {"C13H15NO5S": 1}, "dimensions_of_bonding": 0, "is_polar": false, "nearest_neighbours_Å": {"C–H": 1.08, "C–O": 1.21, "C–C": 1.37, "C–N": 1.42, "O–S": 1.44}, "neighbours": {"C1": "2 H at 1.09 Å (109° apart), 1 O at 1.46 Å and 1 C at 1.50 Å (O–C–C 108°)", "C2": "2 C at 1.37 and 1.48 Å and 1 N at 1.42 Å", "C3": "1 O at 1.35 Å and 2 C at 1.37 and 1.46 Å", "C4": "3 H at 1.09 Å and 1 C at 1.50 Å", "C5": "2 O at 1.21 and 1.35 Å and 1 C at 1.48 Å", "C6": "3 H at 1.09 Å and 1 N at 1.47 Å", "C7": "3 C (1 at 1.40, 1 at 1.41 and 1 at 1.46 Å)", "C8, C11, C12 and C13": "1 H at 1.08 Å and 2 C at 1.39 to 1.40 Å (C–C–C 119 to 121°)", "C9": "3 H at 1.09 Å and 1 O at 1.43 Å", "C10": "2 C at 1.39 and 1.41 Å (122° apart) and 1 S at 1.74 Å", "H1, H2, H3, H4, H5, H6, H7, H8, H9, H10, H11, H12, H13, H14 and H15": "1 C at 1.08 to 1.09 Å", "O1 and O3": "2 C at 1.35 to 1.46 Å (114 to 115° apart)", "O2 and O5": "1 S at 1.44 Å", "O4": "1 C at 1.21 Å", "N": "2 C at 1.42 and 1.47 Å (118° apart) and 1 S at 1.64 Å", "S": "2 O at 1.44 Å (119° apart), 1 N at 1.64 Å and 1 C at 1.74 Å"}, "lowest_mixture_of_other_formulas": [{"formula": "H2O", "space_group": "R-3", "share_of_atoms": 0.429, "formation_energy_eV_per_atom": -1.067, "structure_is_from": "the Materials Project"}, {"formula": "C", "share_of_atoms": 0.364}, {"formula": "(NH4)2S", "space_group": "Fm-3m", "share_of_atoms": 0.118, "formation_energy_eV_per_atom": -0.377, "structure_is_from": "OQMD"}, {"formula": "(NH4)2S5", "space_group": "P2_1/c", "share_of_atoms": 0.054, "formation_energy_eV_per_atom": -0.3, "structure_is_from": "the Materials Project"}, {"formula": "CH4", "space_group": "I-43m", "share_of_atoms": 0.036, "formation_energy_eV_per_atom": -0.258, "structure_is_from": "the Materials Project"}], "energy_above_that_mixture_meV_per_atom": 257}, "structure": {"cell": {"a": 7.815, "b": 8.059, "c": 10.562, "alpha": 90.55, "beta": 80.39, "gamma": 79.78}, "sites": [["C", "2i", 0.0149, 0.2543, 0.1883], ["C", "2i", 0.0489, 0.8798, 0.3247], ["C", "2i", 0.1373, 0.0051, 0.2804], ["C", "2i", 0.1255, 0.5938, 0.7686], ["C", "2i", 0.1374, 0.0878, 0.6097], ["C", "2i", 0.1776, 0.6134, 0.4157], ["C", "2i", 0.3204, 0.9703, 0.2146], ["C", "2i", 0.3183, 0.1066, 0.8887], ["C", "2i", 0.3836, 0.2152, 0.5447], ["C", "2i", 0.4013, 0.8083, 0.1635], ["C", "2i", 0.4242, 0.0956, 0.2064], ["C", "2i", 0.3974, 0.9429, 0.8449], ["C", "2i", 0.4201, 0.232, 0.8863], ["H", "2i", 0.0316, 0.8342, 0.8712], ["H", "2i", 0.074, 0.6583, 0.4969], ["H", "2i", 0.0804, 0.5077, 0.7068], ["H", "2i", 0.1337, 0.2901, 0.1338], ["H", "2i", 0.1561, 0.5262, 0.8532], ["H", "2i", 0.1842, 0.4793, 0.3964], ["H", "2i", 0.1778, 0.1367, 0.9253], ["H", "2i", 0.2452, 0.6311, 0.7173], ["H", "2i", 0.3021, 0.6371, 0.4395], ["H", "2i", 0.3197, 0.8437, 0.8505], ["H", "2i", 0.3652, 0.2228, 0.2413], ["H", "2i", 0.3639, 0.3588, 0.9245], ["H", "2i", 0.4112, 0.1576, 0.4482], ["H", "2i", 0.4114, 0.3428, 0.5432], ["H", "2i", 0.4633, 0.1373, 0.6047], ["O", "2i", 0.0589, 0.1684, 0.3023], ["O", "2i", 0.156, 0.7018, 0.0655], ["O", "2i", 0.1997, 0.2334, 0.5981], ["O", "2i", 0.2265, 0.9518, 0.573], ["O", "2i", 0.3592, 0.4929, 0.1672], ["N", "2i", 0.1323, 0.7082, 0.3037], ["S", "2i", 0.2618, 0.6615, 0.1639]], "relaxed_in": "r²SCAN+rVV10", "before_relaxation": {"source": "a measured one from the Crystallography Open Database", "space_group": "P-1", "cell": {"a": 7.981, "b": 8.122, "c": 10.817, "alpha": 89.48, "beta": 79.51, "gamma": 79.34}, "sites": [["C", "2i", 0.0017, 0.253, 0.1889], ["C", "2i", 0.0419, 0.8823, 0.3229], ["C", "2i", 0.1275, 0.0079, 0.2809], ["C", "2i", 0.1361, 0.5954, 0.7703], ["C", "2i", 0.143, 0.0886, 0.6118], ["C", "2i", 0.1762, 0.6187, 0.4112], ["C", "2i", 0.3101, 0.9749, 0.2172], ["C", "2i", 0.3357, 0.0972, 0.889], ["C", "2i", 0.3832, 0.2193, 0.5496], ["C", "2i", 0.3902, 0.8164, 0.1643], ["C", "2i", 0.4109, 0.0999, 0.2105], ["C", "2i", 0.4138, 0.9371, 0.8422], ["C", "2i", 0.434, 0.222, 0.8873], ["H", "2i", 0.0423, 0.8247, 0.8617], ["H", "2i", 0.0859, 0.6525, 0.4855], ["H", "2i", 0.0911, 0.519, 0.7207], ["H", "2i", 0.1046, 0.2867, 0.1367], ["H", "2i", 0.1698, 0.5381, 0.8446], ["H", "2i", 0.1893, 0.4981, 0.3948], ["H", "2i", 0.2149, 0.1213, 0.9223], ["H", "2i", 0.2375, 0.6301, 0.7189], ["H", "2i", 0.2863, 0.644, 0.4262], ["H", "2i", 0.3462, 0.8517, 0.8463], ["H", "2i", 0.3594, 0.2099, 0.242], ["H", "2i", 0.3823, 0.3311, 0.9207], ["H", "2i", 0.4047, 0.1758, 0.4628], ["H", "2i", 0.4156, 0.3299, 0.5503], ["H", "2i", 0.4526, 0.1425, 0.5994], ["O", "2i", 0.0484, 0.1711, 0.3012], ["O", "2i", 0.1505, 0.7168, 0.0695], ["O", "2i", 0.2019, 0.2336, 0.6029], ["O", "2i", 0.2299, 0.9561, 0.573], ["O", "2i", 0.3492, 0.5037, 0.1643], ["N", "2i", 0.1265, 0.7115, 0.3014], ["S", "2i", 0.2536, 0.6713, 0.1642]]}}, "measured": ["Measured at 150 K: a = 7.981 Å, b = 8.122 Å, c = 10.817 Å, α = 89.48°, β = 79.51° and γ = 79.34° (Acta Crystallographica E, 2008; COD 2218914). The relaxed volume is 4.8% smaller. In the measured cell, the relaxed fractional coordinates put every atom but H within 0.15 Å of its measured place, and every H within 0.30 Å. A measured place of H is often rough, above all where it was found with X-rays, which hardly see H and put it too near the atom that it is bonded to."], "notes_on_the_results": {"notes": ["DFT reaches this structure both by itself and after a learned potential has taken the relaxation's first steps. No distortion of lower symmetry was looked for, except any that an order of spins or orbitals brings, so the crystal may be unstable against one.", "The strongest bonds, judged by their lengths, form separate C₁₃H₁₅O₅NS groups, and the shortest contact between those is H–H at 2.16 Å. Between atoms other than H it is C–O at 3.14 Å.", "No moments survive from a start with parallel spins.", "The band gap is direct, at the zone-boundary point k = (0, 0.5, 0). Here k is in the reciprocal axes of the conventional cell."]}, "run_times": {"relaxation_and_ground_state": ["The learned potential PET-MAD, first guess at the structure, which DFT may not use (70 atoms): 62 s on 4 vCPUs (AMD EPYC).", "r²SCAN+rVV10 single point, 2 runs (70 atoms, 18 k-points, spin-polarised): 28 to 41 s each on 16 vCPUs (Intel Xeon).", "r²SCAN+rVV10 relaxation, 4 runs (70 atoms): from 10 s (18 k-points, 2 steps) to 46 s (72 k-points, 2 steps) on 16 vCPUs, summing to 2.0 min.", "r²SCAN+rVV10 single point with band energies, 3 runs (70 atoms, 18 k-points): from 22 s (bands at 94 k-points) to 46 s (bands at 45 k-points) on 16 vCPUs, summing to 93 s.", "Together these used 80 vCPU-minutes."]}}